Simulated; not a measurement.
{"formula": "TiTaB4", "space_group": "I-4m2", "property": "relaxed structure and formation energy", "method": {"name": "r²SCAN", "program": "dft", "known_error": "On alloys and other crystals with few anions or none in our tests, it missed measured formation enthalpies by 0.05 eV per atom and volumes by 1.5% on average. Its competing phases and elements may have used any of our builds. Put on one zero, their energies agreed within 0.13 meV per atom in nine of ten, but about one magnetic run in fifty ended in another state."}, "notes": ["A learned potential took the relaxation's first steps, and DFT finished it. No distortion of lower symmetry was looked for, except any that an order of spins or orbitals brings, so the crystal may be unstable against one.", "The values with spin–orbit coupling rest on a further run, with no atom moved. All the others leave it out.", "The hull is built from a list of measured and predicted phases of these elements, in the same method. Most of those were relaxed by a learned potential and then loosely by DFT, which in a few left the potential's cell as it was.", "In our tests the cohesive energies of 22 transition metals missed by 0.4 eV per atom on average, and a compound carries its elements' errors in proportion.", "The states at the Fermi level are averaged over about 0.1 eV.", "A label such as B1 counts that element's sites, in the structure's order.", "The formation energy is relative to ω-Ti (lower in r²SCAN than its usual form), bcc Ta and α-rhombohedral B."], "values": {"formation_energy_eV_per_atom": -0.919, "energy_above_hull_meV_per_atom": 23, "cohesive_energy_eV_per_atom": 7.15, "band_gap_eV": 0.0, "states_at_fermi_level_per_eV_per_atom": 0.21, "unenhanced_sommerfeld_coefficient_mJ_per_K2_per_mol_of_atoms": 0.51, "density_g_per_cm3": 8.57, "volume_Å3_per_atom": 8.78, "magnetic_order": "none", "formation_energy_with_spin_orbit_eV_per_atom": -0.916, "band_gap_with_spin_orbit_eV": 0.0, "states_at_fermi_level_with_spin_orbit_per_eV_per_atom": 0.22, "dimensions_of_bonding": 3, "is_polar": false, "nearest_neighbours_Å": {"B–B": 1.74, "Ti–B": 2.36, "Ta–B": 2.38}, "neighbours": {"Ti": "12 B (4 at 2.36 and 8 at 2.39 Å), 4 Ta at 3.09 Å and 4 Ti at 3.15 Å", "Ta": "12 B (4 at 2.38 and 8 at 2.40 Å), 4 Ti at 3.09 Å and 4 Ta at 3.15 Å", "B1": "3 B (1 at 1.74 and 2 at 1.81 Å), 2 Ta at 2.38 Å and 4 Ti at 2.39 Å", "B2": "3 B (1 at 1.80 and 2 at 1.81 Å), 2 Ti at 2.36 Å and 4 Ta at 2.40 Å"}, "lowest_mixture_of_other_formulas": [{"formula": "Ti2TaB6", "space_group": "P6/mmm", "share_of_atoms": 0.75, "formation_energy_eV_per_atom": -1.007, "structure_is_from": "Alexandria"}, {"formula": "Ta5B12", "space_group": "R-3m", "share_of_atoms": 0.177, "formation_energy_eV_per_atom": -0.711, "structure_is_from": "our own calculations"}, {"formula": "Ta3B4", "space_group": "Immm", "share_of_atoms": 0.073, "formation_energy_eV_per_atom": -0.827, "structure_is_from": "the Materials Project"}], "energy_above_that_mixture_meV_per_atom": 23}, "structure": {"cell": {"a": 3.148, "c": 10.633}, "sites": [["Ti", "2a", 0, 0, 0], ["Ta", "2c", 0, 0.5, 0.25], ["B", "4e", 0, 0, 0.4184], ["B", "4f", 0, 0.5, 0.6652]], "relaxed_in": "r²SCAN", "before_relaxation": {"source": "a calculated one from the Alexandria database", "space_group": "I-4m2", "cell": {"a": 3.161, "c": 10.673}, "sites": [["Ti", "2a", 0, 0, 0], ["Ta", "2c", 0, 0.5, 0.25], ["B", "4e", 0, 0, 0.4184], ["B", "4f", 0, 0.5, 0.665]]}}, "notes_on_the_results": {"notes": ["Another structure of this formula, one from Alexandria in space group Immm, lies 19 meV per atom below the crystal. That structure has a formation energy of −0.938 eV per atom and 8.8 Å³ per atom, and is listed with 6 atoms in its primitive cell. On its own mesh of k-points, that structure's gap is zero in r²SCAN.", "No lower state came from starting with parallel or opposed spins."]}, "run_times": {"relaxation_and_ground_state": ["The learned potential PET-MAD, first guess at the structure, which DFT may not use (6 atoms): 11 s on 4 vCPUs (AMD EPYC).", "r²SCAN single point, 8 runs: from 7 s (6 atoms, 147 k-points, spin-polarised) to 20 s (12 atoms, 288 k-points, spin-polarised, light settings) on 4 vCPUs (Intel Xeon), summing to 85 s.", "r²SCAN single point (12 atoms, 288 k-points, spin-polarised, light settings): 10 s on 16 vCPUs (Intel Xeon).", "r²SCAN relaxation (6 atoms, 800 k-points, 7 steps): 20 s on 4 vCPUs (Intel Xeon).", "r²SCAN single point with band energies (6 atoms, 972 k-points, bands at 349 k-points): 12 s on 4 vCPUs (Intel Xeon).", "r²SCAN single point with density of states (6 atoms, 486 k-points, 3,888-point k-mesh for the density of states): 15 s on 4 vCPUs (Intel Xeon).", "r²SCAN+SOC single point with density of states (6 atoms, 486 k-points, 3,888-point k-mesh for the density of states): 16 s on 16 vCPUs (Intel Xeon).", "Together these used 16 vCPU-minutes."]}}